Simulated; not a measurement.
{"formula": "Cu3Ni4NbO12", "space_group": "Im-3", "property": "magnetocrystalline anisotropy and orbital moments", "method": {"name": "r²SCAN with spin–orbit coupling, by second variation with a local stand-in for r²SCAN's exchange–correlation kernel in the spins' response", "program": "dft", "known_error": "On 20 ferromagnetic metals in our tests, given their measured structures and orders, it had the measured easy direction for 15 and the anisotropy constant within a factor of two for 10, but another order can reverse its sign."}, "notes": ["The finest k-mesh has 216 points, with 107 empty bands and a smearing of 0.1 eV.", "By its cubic symmetry the crystal has no anisotropy of second order.", "The remaining notes are on the crystal's structure and ground state.", "r²SCAN+U can choose the wrong magnetic order, or give one to a crystal that really has none."], "caution": "The crystal's structure or ground state is in some doubt; see the notes after the results.", "structure": {"cell": {"a": 7.14}, "sites": [["Cu", "6b", 0, 0.5, 0.5], ["Ni", "8c", 0.25, 0.25, 0.25], ["Nb", "2a", 0, 0, 0], ["O", "24g", 0, 0.1667, 0.287]], "relaxed_in": "r²SCAN+U (U = 3 eV on Cu and 2.4 eV on Ni)", "starting_structure": "a calculated one from the Open Quantum Materials Database"}, "values": {"anisotropy_constant_MJ_per_m3": null}, "ground_state": {"method": "r²SCAN+U", "program": "dft", "energy_above_hull_meV_per_atom": 180, "magnetic_order": "ferromagnetic"}, "notes_on_the_results": {"notes": ["None of the figures below is given as a value, since it is an oxide or a halide that comes out as a metal, which is often false and then spoils the anisotropy.", "Spin–orbit coupling is added to the collinear state by second variation. In r²SCAN the spin moments within atomic spheres are Cu 0.48, Ni 0.90, O 0.07 μB. This calculation leaves out the U, so its moments and gap differ from the ground state's. The net spin moment gives μ₀M = 0.38 T.", "Orbital moments within atomic spheres, in second variation, with the spins along a, and positive where parallel to the atom's spin: Cu 0.028; Ni 0.033 μB.", "The remaining notes are on the crystal's structure and ground state.", "The Ni ions lie on a symmetry axis and, by a rough count from the net moment, may have their d level partly filled, and no run started from a Jahn–Teller distortion that alternates from ion to ion. So r²SCAN+U could have missed a gap that needs such a distortion, or an order of the orbitals or charges.", "The crystal comes out as a metal with its U, which suits insulators: a U favours moments, and an order of charges or orbitals that would open a gap can be missed."]}, "run_times": {"this_property": ["r²SCAN single point with force-theorem magnetic anisotropy (20 atoms, 6×6×6 k-mesh, spin-polarised): 30 s on 16 vCPUs (AMD EPYC)."]}}